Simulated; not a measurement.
{"formula": "Sr3Sn2S7", "space_group": "Pbam", "property": "band gap under pressure", "method": {"name": "r²SCAN, from cells of slightly less and more volume with the shape and atoms relaxed, at 0 K", "program": "dft", "known_error": "In our tests of r²SCAN on nine mostly stiff crystals without moments, the gap's dE/d ln V was on average 1.0 eV from the measured one and its dE/dP 7 meV per GPa, though a soft crystal's error per GPa can be many times that."}, "notes": ["The slopes leave out spin–orbit coupling, which can change them."], "structure": {"cell": {"a": 11.525, "b": 12.855, "c": 4.008}, "sites": [["Sr", "2a", 0, 0, 0], ["Sr", "4g", 0.1151, 0.3482, 0], ["Sn", "4h", 0.2166, 0.6034, 0.5], ["S", "2d", 0, 0.5, 0.5], ["S", "4g", 0.1485, 0.7007, 0], ["S", "4h", 0.0843, 0.1752, 0.5], ["S", "4h", 0.2041, 0.9309, 0.5]], "relaxed_in": "r²SCAN", "starting_structure": "a calculated one from the Materials Project"}, "values": {"gap_slope_with_pressure_meV_per_GPa": 23.0, "gap_slope_with_log_volume_eV": -1.06, "least_direct_gap_slope_with_log_volume_eV": -1.72, "hydrostatic_bulk_modulus_GPa": 46.0}, "ground_state": {"method": "r²SCAN", "program": "dft", "energy_above_hull_meV_per_atom": 19, "band_gap_eV": 0.76, "band_gap_with_spin_orbit_eV": 0.76, "magnetic_order": "none"}, "notes_on_the_results": {"notes": ["With 2% less and more volume (steps of 0.02 in ln V), and the shape and atoms relaxed, the pressure changes by +0.96 and −0.88 GPa, which is a bulk modulus of 46.0 GPa. Each 1% of volume changes a by 0.33%, b by 0.38% and c by 0.30%.", "The r²SCAN gap changes by +21 meV when squeezed and by −21 meV when stretched, so dE/d ln V is −1.06 eV and dE/dP is 23.0 meV per GPa.", "The least direct gap changes by +34 meV when squeezed and by −34 meV when stretched, so its dE/d ln V is −1.72 eV and its dE/dP is 37.3 meV per GPa.", "The remaining notes are on the crystal's structure and ground state.", "At its size, the gap in r²SCAN is typically 20 to 40% too narrow, by our tests, and can be under half the real one."]}, "run_times": {"this_property": ["r²SCAN relaxation in a fixed cell, 6 runs (24 atoms, 84 k-points): from 16 s (1 step) to 37 s (5 steps) on 16 vCPUs (AMD EPYC), summing to 2.9 min.", "r²SCAN single point with band energies, 3 runs (24 atoms, 40 k-points): from 14 s (bands at 25 k-points) to 14 s (bands at 15 k-points) on 16 vCPUs (AMD EPYC), summing to 42 s.", "Together these used 57 vCPU-minutes."]}}